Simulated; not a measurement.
{"formula": "Ba2Au3Ga4Ge", "space_group": "P-4m2", "property": "relaxed structure and formation energy", "method": {"name": "r²SCAN", "program": "our DFT code", "known_error": "On alloys and other crystals with few anions or none in our tests, it missed measured formation enthalpies by 0.05 eV per atom and volumes by 1.5% on average. Its competing phases and elements may have used any of our builds. Put on one zero, their energies agreed within 0.13 meV per atom in nine of ten, but about one magnetic run in fifty ended in another state."}, "notes": ["A learned potential took the relaxation's first steps, and DFT finished it. No distortion of lower symmetry was looked for, except any that an order of spins or orbitals brings, so the crystal may be unstable against one.", "The values with spin–orbit coupling rest on a further run, with no atom moved. All the others leave it out. In our tests on six compounds, our DFT code and VASP differed by 0.01 eV per atom on average in the coupling's effect on the formation energy.", "The hull is built from a list of measured and predicted phases of these elements, in the same method. Most of those were relaxed by a learned potential and then loosely by DFT, which in a few left the potential's cell as it was.", "In our tests the cohesive energies of 22 transition metals missed by 0.4 eV per atom on average, and a compound carries its elements' errors in proportion.", "The states at the Fermi level are averaged over about 0.1 eV.", "A label such as Au1 counts that element's sites, in the structure's order.", "The formation energy is relative to bcc Ba, fcc Au, α-Ga and diamond Ge.", "Our list of phases has no other structure of this formula, so none was compared."], "structure": {"cell": {"a": 4.618, "c": 10.664}, "sites": [["Ba", "2g", 0, 0.5, 0.2494], ["Au", "1a", 0, 0, 0], ["Au", "2g", 0, 0.5, 0.6233], ["Ga", "1c", 0.5, 0.5, 0.5], ["Ga", "1d", 0, 0, 0.5], ["Ga", "2g", 0, 0.5, 0.8709], ["Ge", "1b", 0.5, 0.5, 0]], "relaxed_in": "r²SCAN", "before_relaxation": {"source": "a calculated one from the Alexandria database", "space_group": "P-4m2", "cell": {"a": 4.709, "c": 10.632}, "sites": [["Ba", "2g", 0, 0.5, 0.2487], ["Au", "1a", 0, 0, 0], ["Au", "2g", 0, 0.5, 0.623], ["Ga", "1c", 0.5, 0.5, 0.5], ["Ga", "1d", 0, 0, 0.5], ["Ga", "2g", 0, 0.5, 0.8724], ["Ge", "1b", 0.5, 0.5, 0]]}}, "values": {"formation_energy_eV_per_atom": -0.588, "energy_above_hull_meV_per_atom": 16, "cohesive_energy_eV_per_atom": 3.55, "band_gap_eV": 0.0, "states_at_fermi_level_per_eV_per_atom": 0.5, "unenhanced_sommerfeld_coefficient_mJ_per_K2_per_mol_of_atoms": 1.18, "density_g_per_cm3": 8.89, "volume_Å3_per_atom": 22.74, "magnetic_order": "none", "formation_energy_with_spin_orbit_eV_per_atom": -0.601, "band_gap_with_spin_orbit_eV": 0.0, "states_at_fermi_level_with_spin_orbit_per_eV_per_atom": 0.5, "dimensions_of_bonding": 3, "is_polar": false, "nearest_neighbours_Å": {"Au–Ga": 2.64, "Ga–Ge": 2.69, "Ba–Ga": 3.51}, "neighbours": {"Ba": "8 Ga (4 at 3.51 and 4 at 3.53 Å), 6 Au (2 at 3.52 and 4 at 3.54 Å) and 2 Ge at 3.52 Å", "Au1": "4 Ga at 2.69 Å, 4 Ge at 3.27 Å and 4 Ba at 3.52 Å", "Au2": "5 Ga (1 at 2.64 and 4 at 2.66 Å) and 4 Ba at 3.54 Å", "Ga1 and Ga2": "4 Au at 2.66 Å, 4 Ga at 3.27 Å and 4 Ba at 3.53 Å", "Ga3": "3 Au (1 at 2.64 and 2 at 2.69 Å), 2 Ge at 2.69 Å and 4 Ba at 3.51 Å", "Ge": "4 Ga at 2.69 Å, 4 Au at 3.27 Å and 4 Ba at 3.52 Å [distorted cuboctahedron]"}, "lowest_mixture_of_other_formulas": [{"formula": "BaAu2Ga2", "space_group": "P4/nmm", "share_of_atoms": 0.5, "formation_energy_eV_per_atom": -0.625, "structure_is_by_analogy": true}, {"formula": "BaAuGa2Ge", "space_group": "I4mm", "share_of_atoms": 0.5, "formation_energy_eV_per_atom": -0.582, "structure_is_by_analogy": true}], "energy_above_that_mixture_meV_per_atom": 16}, "notes_on_the_results": {"notes": ["No lower state came from starting with parallel spins."]}, "run_times": {"relaxation_and_ground_state": ["The learned potential PET-MAD, first guess at the structure, which DFT may not use (10 atoms): 13 s on 4 vCPUs (AMD EPYC).", "Our DFT code, r²SCAN single point, 5 runs (10 atoms): from 12 s (144 k-points, light settings) to 22 s (144 k-points, spin-polarised, light settings) on 4 vCPUs (AMD EPYC), summing to 96 s.", "Our DFT code, r²SCAN relaxation (10 atoms, 192 k-points, 4 steps): 12 s on 16 vCPUs (AMD EPYC).", "Our DFT code, r²SCAN single point with band energies (10 atoms, 196 k-points, bands at 121 k-points): 21 s on 16 vCPUs (AMD EPYC).", "Our DFT code, r²SCAN single point with density of states (10 atoms, 147 k-points, 1,176-point k-mesh for the density of states): 19 s on 16 vCPUs (AMD EPYC).", "Our DFT code, r²SCAN+SOC single point with density of states (10 atoms, 147 k-points, 1,176-point k-mesh for the density of states): 50 s on 16 vCPUs (AMD EPYC).", "Together these used 34 vCPU-minutes."]}}